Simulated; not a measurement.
{"formula": "Bi2Cu2PuO4S2", "space_group": "I4/mmm", "property": "magnetic ground state among collinear orders", "method": {"name": "r²SCAN", "program": "dft", "known_error": "On compounds of Ce, Yb and the actinides in our tests, it told rightly whether a magnet has a net moment or is an antiferromagnet in 29 of 41, and gave moments to 30 of 43 that have no magnetic order."}, "notes": ["The moments are spins alone, and a site's is that within a sphere whose radius is about 0.4 of its atom's shortest bond.", "The values with spin–orbit coupling rest on a further run, with no atom moved and the spins started along c. All the others leave it out. A small change in an actinide's spin doesn't show that the coupling matters little.", "The polarisation is averaged over about 0.1 eV.", "r²SCAN binds monovalent Cu in oxides too weakly against divalent Cu and the metal, by about 0.1 eV for each Cu atom in our test against measurement. So it makes Cu₂O unstable against CuO and Cu, though the real one is stable.", "A partly filled 5f shell has several states in r²SCAN, and a calculation can end in one that is up to 0.1 eV per atom above the lowest, with another gap and another ranking of the magnetic orders.", "The moments on plutonium are the spins alone, without the orbital moment, which opposes the spin and is usually as large or larger. The real moments on plutonium, and their order, may be quite different, or they may vanish.", "Without a U, r²SCAN can turn an insulating oxide or halide with moments into a metal.", "r²SCAN can give a metal moments that are too large, or that the real one lacks, and can choose the wrong order."], "caution": "Some of these results are doubtful; see the notes after them.", "structure": {"cell": {"a": 3.845, "c": 22.988}, "sites": [["Bi", "4e", 0, 0, 0.3857], ["Cu", "4d", 0, 0.5, 0.25], ["Pu", "2a", 0, 0, 0], ["O", "8g", 0, 0.5, 0.06], ["S", "4e", 0, 0, 0.1888]], "relaxed_in": "r²SCAN", "starting_structure": "a calculated one from the Alexandria database"}, "values": {"magnetic_order": "ferromagnetic", "kind_of_order_is_decided_in_this_method": false, "net_moment_μB_per_formula_unit": 4.02, "magnetisation_T": 0.28, "site_moments_μB": {"Cu": -0.05, "Pu": 3.83, "S": -0.03}, "spin_polarisation_at_fermi_level_percent": 63, "with_spin_orbit": {"sizes_of_spin_moments_μB": {"Pu": 3.63}, "net_spin_moment_μB_per_formula_unit": 3.88}, "without_it_on_the_same_k_points": {"sizes_of_spin_moments_μB": {"Pu": 3.83}, "net_spin_moment_μB_per_formula_unit": 4.02}, "list_of_orders_from_another_structure_or_filling": [{"order": "spins opposed in none of the Pu–Pu pairs at 3.84 Å and all at 11.81 Å", "energy_meV_per_magnetic_atom": -13.7}, {"order": "spins opposed in half of the Pu–Pu pairs at 3.84 Å and half at 11.81 Å", "energy_meV_per_magnetic_atom": -6.6}, {"order": "parallel spins", "energy_meV_per_magnetic_atom": 0}, {"order": "spins opposed in all of the Pu–Pu pairs at 3.84 Å and half at 11.81 Å", "energy_meV_per_magnetic_atom": 58}]}, "ground_state": {"method": "r²SCAN", "program": "dft", "energy_above_hull_meV_per_atom": 12}, "notes_on_the_results": {"notes": ["Opposed spins lay about as low or lower in the rougher runs, and that order may not have been relaxed in the structure by which parallel spins then gained, so the kind of order isn't decided.", "By their coarse meshes of k-points, the list's energies can be several meV off.", "The runs in the list of orders had another structure, spin state or filling of the orbitals than the ground state, so their energies don't measure the coupling of its spins.", "This is the lowest state found from 13 collinear starts. The list's distances and energies, per Pu, are from rougher runs with fewer k-points, on one structure close to the final one. With the two compared states relaxed and with the full k-points, the best other state (spins opposed in half of the pairs at 3.84 Å and half at 11.81 Å) lies 6.7 meV per Pu higher. The list leaves out further states, from +8.2 up.", "Parallel spins gain 41 meV per Pu on leaving the crystal's symmetry, under which the electrons share a degenerate level's orbitals equally. That comes from filling some of those orbitals rather than others, together with the distortion, and mostly from the filling if the atoms hardly move.", "Spin–orbit coupling, which the search of orders leaves out, splits an f shell's levels by itself, so the real crystal may gain nothing by distorting.", "A distortion to a lower symmetry shifts atoms by up to 0.02 Å, which is averaged out in the structure that is given.", "The minority spin has a gap of 0.55 eV, with the Fermi level within 0.05 eV of its lower edge. r²SCAN puts the filled 5f levels of plutonium too high and the empty ones too low, which can close a gap, and then makes its magnetic order and spin polarisation unreliable."]}}